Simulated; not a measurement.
{"formula": "InAsS4", "space_group": "I-4", "property": "point defect", "of": {"defect": "interstitial H"}, "method": {"name": "DD-RSH-CAM supercell at one k-point, with the atoms held where r²SCAN+rVV10 left them after a search in PBEsol, and corrected for its size", "program": "VASP 6.6.1, with our DFT code for the band gap and the permittivities, and pydefect 0.10.1 for the correction"}, "notes": ["Charges from +1 to −1 were calculated, in a supercell of 48 atoms whose images lie 11.4 Å apart. There, at one mean-value k-point, away from Γ, VASP relaxed ten defect structures with PBEsol, and then, with r²SCAN+rVV10, the best at each charge that the defect held. A relaxation stops, often at its first step in the second functional, once it is predicted to gain under 4 meV more in the first or 8 meV in the second, and that gain is counted. One that runs out of steps may have up to 50 meV left. The size correction (after Kumagai and Oba) uses a static permittivity of 8.3 to 10.5 by axis.", "Only its likeliest places were calculated, so a lower one may have been missed. Only the nearest neighbours are listed, so longer bonds may be left out.", "The remaining notes are on the crystal's structure and ground state.", "The gap in r²SCAN+rVV10 is typically 20 to 30% too narrow, by our tests."], "values": {"host_band_gap_eV": 3.57, "stable_charges": [1, -1], "transition_levels": [{"charges": "+1/-1", "above_valence_band_eV": 2.16, "below_conduction_band_eV": 1.41}]}, "structure": {"cell": {"a": 5.703, "c": 9.33}, "sites": [["In", "2a", 0, 0, 0], ["As", "2c", 0, 0.5, 0.25], ["S", "8g", 0.2063, 0.2518, 0.3744]], "relaxed_in": "r²SCAN+rVV10", "starting_structure": "a calculated one from the Alexandria database"}, "ground_state": {"method": "r²SCAN+rVV10", "program": "our DFT code", "energy_above_hull_meV_per_atom": 84, "magnetic_order": "none"}, "notes_on_the_results": {"notes": ["VASP then ran DD-RSH-CAM on three of the defect's structures and on the perfect cell, with the atoms held. Those are the states that were stable in r²SCAN or might become so, and the hybrid hasn't tested any other charge. The valence-band top is the perfect cell's highest level, moved by r²SCAN's step from its k-point to the true top, and the gap of 3.6 eV is DD-RSH-CAM's by our DFT code. DD-RSH-CAM's share of exact exchange falls from 100% at short range to 18% at long range, which is the inverse of the crystal's electronic permittivity, and is half way between at 0.4 Å.", "As the Fermi level rises through the gap, the defect's charge goes from +1 to −1. (+1/−1) lies 2.16 eV above the valence-band top and 1.41 eV below the conduction-band bottom. It takes more than one electron at once (negative U), and there the charge 0 lies 0.15 eV higher.", "Counting from the valence-band top, the study from r²SCAN+rVV10's energies, in HSE06's gap of 2.9 eV, has (+1/−1) at 1.68 eV. That puts (+1/−1) 1.26 eV below HSE06's conduction-band bottom.", "At a charge of +1, it has 1 S at 1.34 Å. At a charge of −1, it has 1 S at 1.36 Å, and one S atom has moved 0.8 Å towards it."], "on_the_method": {"known_error": "This sort of defect wasn't checked systematically, but donors' levels deeper than 0.1 eV were 0.4 eV from measured ones on average, and anion vacancies' 0.2 eV."}}, "run_times": {"this_property": ["Our DFT code, r²SCAN DFPT permittivity and Born charges with their ground state (6 atoms, 5×5×5 k-mesh, further k-points of its own for the field's response): 16 s on 4 vCPUs (Intel Xeon 6975P-C).", "Our DFT code, RPA@r²SCAN dielectric matrix at one q-point with its ground state (6 atoms, 4 k-points, 633 empty bands, 150 eV screening cutoff): 10 s on 16 vCPUs (AMD EPYC).", "Our DFT code, DD-RSH-CAM single point (6 atoms, 4×4×4 k-mesh): 22 s on 16 vCPUs (AMD EPYC).", "Our DFT code, DD-RSH-CAM's screened stand-in single point with band energies (6 atoms, 4×4×4 k-mesh, bands at 2 k-points): 29 s on 16 vCPUs (AMD EPYC).", "Our DFT code, r²SCAN single point, 2 runs (6 atoms): 6 s (4×4×4 k-mesh) and 8 s (245 k-points) on 4 vCPUs.", "Our DFT code, r²SCAN single point with band energies, 2 runs (6 atoms, 4×4×4 k-mesh): 6 s (bands at 18 k-points) and 12 s (bands at 81 k-points) on 4 vCPUs (Intel Xeon 6975P-C).", "Our DFT code, HSE06 single point with band energies (6 atoms, 4×4×4 k-mesh, bands at 2 k-points): 19 s on 16 vCPUs (AMD EPYC).", "Our DFT code, r²SCAN single point with band energies (6 atoms, 5×5×5 k-mesh, bands at 4 k-points): 7 s on 4 vCPUs (AMD EPYC).", "Our DFT code, r²SCAN DFPT Γ-point phonons, permittivity and Born charges with their ground state (6 atoms, 5×5×5 k-mesh, further k-points of its own for the field's response): 26 s on 4 vCPUs (Intel Xeon 6975P-C).", "pydefect, finite-size charge corrections, 12 runs: 2 to 3 s each on 4 vCPUs (AMD EPYC), summing to 25 s.", "Its runs, timed or not, include those on the perfect crystal, and the semilocal search for the defect's structures."]}}